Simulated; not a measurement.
{"formula": "CdSnBi2", "space_group": "I-42d", "property": "optical response and colour of a metal", "method": {"name": "r²SCAN+rVV10", "program": "dft", "known_error": "In our tests on 21 metals, its reflectance near 633 nm missed the measured one by 4 percentage points in the median, but by 19 to 28 in copper, TiN and AuAl₂, and in an earlier test by 38 in VN."}, "notes": ["The spectrum is that of independent particles, without local fields or spin–orbit coupling. The free electrons' damping isn't calculated, but taken as 0.1 eV. The transitions between bands are smeared by 0.1 eV, and their lifetimes, which would smooth peaks and dips, are left out.", "A reflectance is a flat surface's at normal incidence, and the colour is that of its mirror reflection in daylight. They and ε are means over polarisations. The film is free-standing and has that mean ε, and the sunlight is AM1.5G. The sphere is far smaller than the wavelength, and a value for a range is a mean over photon energy. The dip is the lowest clear local minimum from 390 to 750 nm, and its place is only rough."], "caution": "Some of these results are doubtful; see the notes after them.", "values": {"unscreened_plasma_energy_of_free_electrons_eV": null, "polarisation_of_plasmon_and_onset": "none, as they are those of the mean ε", "lowest_plasmon_eV": null, "interband_onset_eV": null, "reflectance_percent": {"450 nm": 41, "550 nm": 42, "633 nm": 38, "650 nm": 38}, "permittivity_at_633_nm": {"ε1": 9.5, "ε2": 11}, "dip_in_reflectance": {"wavelength_nm": 660, "reflectance_percent": 37}, "interband_ε2": {"0.5 eV": 9.2, "0.75 eV": 18, "1 eV": 27, "1.25 eV": 21, "1.5 eV": 15, "2 eV": 12, "3 eV": 14, "5 eV": 6.6}, "colour_CIELAB": {"L*": 70, "a*": -3, "b*": 0, "C*": 3}, "sunlight_absorbed_by_an_opaque_piece_percent": 55, "daylight_through_a_10_nm_film_percent": 31, "width_of_hyperbolic_range_eV": 0.0, "absorption_of_a_small_sphere_in_water_um2_per_um3": {"400 to 700 nm": 12, "700 to 1350 nm": 5.9}, "mean_interband_ε2_from_800_to_2500_nm": 19}, "structure": {"cell": {"a": 6.724, "c": 13.279}, "sites": [["Cd", "4a", 0, 0, 0], ["Sn", "4b", 0, 0, 0.5], ["Bi", "8d", 0.2459, 0.25, 0.125]], "relaxed_in": "r²SCAN+rVV10", "starting_structure": "a calculated one from the Alexandria database"}, "ground_state": {"method": "r²SCAN+rVV10", "program": "dft", "energy_above_hull_meV_per_atom": 82, "magnetic_order": "none"}, "notes_on_the_results": {"notes": ["In this method it is a semimetal, whose few free carriers depend on how the Fermi level is smeared. Their plasma energy comes out about 0.7 eV, which is too rough to count as a value, and the plasmon gets none either.", "Up to 8 eV, the mean ε₂ of the transitions between bands has local peaks of 27 at 1.0 eV and 17 at 3.5 eV. It is already over 1 at 0.3 eV, the lowest energy that is looked at, so no onset is given.", "The absorption of a small sphere of it in water has no strong, clear peak between 0.5 and 5 eV, but rises to 81 μm² per μm³ by 5 eV. The sphere's plasmon needs ε₁ near −3.5 and a small ε₂.", "From 3.30 eV to 3.61 eV, ε₁ is negative for one polarisation and positive for another. But to count as hyperbolic it has to be larger in size than ε₂ in both, and no such range is 0.05 eV wide. Within that stretch it comes nearest at 3.44 eV, where ε is 4.4 + 19i across c and −1.9 + 14i along c.", "The remaining notes are on the crystal's structure and ground state.", "The ground state's bands, in r²SCAN+rVV10, touch or overlap only slightly, and that functional can close a real gap.", "Spin–orbit coupling takes the ground state's density of states at the Fermi level from 0.04 to 0.12 per eV per atom."]}, "run_times": {"this_property": ["r²SCAN+rVV10 single point with independent-particle optics (8 atoms, 200 k-points, 80 empty bands): 28 min on 4 vCPUs (AMD EPYC)."]}}